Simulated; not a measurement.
{"formula": "ErCoC2", "space_group": "Amm2", "property": "surface energy and work function", "of": {"face": "(0 1 1)", "terminations": ["Er, with C at 0.54 Å beneath it as cut", "Co, with C at 0.55 Å beneath it as cut"]}, "method": {"name": "r²SCAN on a slab", "program": "our DFT code", "known_error": "In our r²SCAN tests, work functions were 0.2 eV too low on average and up to 0.7 (37 faces of 16 crystals), and five elements' mean surface energies within 21% of measurement; compounds' are untested."}, "notes": ["The slab has no spin, so any moment that Co would take up at the face is left out.", "The surface stress is rough: in our test on one face of a metal, it went from 0.8 to 1.9 N/m with the mesh and the thickness.", "The cut breaks 30.8 Er–Co (2.87 to 2.91 Å), 15.4 Er–C (2.60 Å) and 7.7 Co–C (1.91 Å) bonds per nm², for the two new faces together.", "The slab's two sides differ, so its energy and stress are their means, and any pair of numbers is in the order of the terminations.", "The slab is bare and stoichiometric. A learned potential (PET-OMat) chose its cut and starting positions, from which r²SCAN relaxed it, with its middle held. A reconstruction may have been missed, and no other thickness was tried.", "The remaining notes are on the crystal's structure and ground state.", "Er is calculated as trivalent, with its 4f electrons held in the core, so their moment and levels are left out. Its PAW file is pslibrary's, regenerated with an added f projector that was set by agreement with VASP."], "caution": "Some of these results are doubtful; see the notes after them.", "values": {"mean_surface_energy_J_per_m2": 2.5, "work_function_eV": [2.04, 4.14], "mean_tensile_surface_stress_averaged_over_directions_N_per_m": 1.3, "outer_atoms_move_out_from_slab_middle_A": [{"Er": -0.25}, {"Co": -0.13}]}, "structure": {"cell": {"a": 3.499, "b": 4.456, "c": 5.933}, "sites": [["Er", "2a", 0, 0, 0], ["Co", "2b", 0.5, 0, 0.3842], ["C", "4e", 0.5, 0.1544, 0.693]], "relaxed_in": "r²SCAN", "starting_structure": "a calculated one from the Materials Project", "slab": {"atoms": 16, "thickness_A": 14.3, "surface_cell": {"a": 3.5, "b": 3.71, "gamma": 90.0}}}, "ground_state": {"method": "r²SCAN", "program": "our DFT code", "energy_above_hull_meV_per_atom": 0, "magnetic_order_without_4f_moments": "none"}, "notes_on_the_results": {"notes": ["Those differ slightly, which adds to the error of any difference between the runs, and can by itself fail a check.", "The final run, on a finer mesh than the relaxation's, leaves forces of up to 0.10 eV/Å, so the moves are rough.", "Another cut of this face gives 2.67 J/m², as the mean of its two sides."]}, "run_times": {"this_property": ["The learned potential PET-OMat, first guess at the structure, which DFT may not use (4 atoms): 9 s on 4 vCPUs (AMD EPYC).", "The learned potential PET-OMat, screening and relaxations of candidate slabs, 3 runs (at most 112 atoms): from 42 s (1 face) to 2.9 min (12 faces) on 16 vCPUs (AMD EPYC), summing to 4.5 min.", "Our DFT code, r²SCAN relaxation in a fixed cell, 4 runs (cell with vacuum): from 25 s (16 atoms, 110 k-points, 5 steps) to 84 s (32 atoms, 60 k-points, 7 steps) on 16 vCPUs (AMD EPYC), summing to 3.3 min.", "Our DFT code, r²SCAN single point, 5 runs: from 15 s (8 atoms, 2,470 k-points) to 70 s (32 atoms, 120 k-points, cell with vacuum) on 16 vCPUs (AMD EPYC), summing to 3.2 min.", "Our DFT code, r²SCAN single point, 2 runs (4 atoms): 45 s (4,560 k-points) and 72 s (4,290 k-points) on 4 vCPUs (AMD EPYC).", "Our DFT code, r²SCAN single point (32 atoms, 130 k-points, cell with vacuum): 3.4 min on 16 vCPUs (AMD EPYC).", "Together these used 4.0 vCPU-hours.", "These runs were for 4 cuts of its faces together."]}}